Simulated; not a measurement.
{"formula": "Nb4N5", "space_group": "I4/m", "property": "electric field gradients and quadrupole couplings", "method": {"name": "r²SCAN", "program": "dft", "known_error": "In our tests on 74 crystals, 83 quadrupole couplings of various elements lay typically 10% from the measured ones, and within 25% four times in five, though small ones can be far off."}, "notes": ["The gradients are for atoms at rest. Vzz is the tensor's principal value of largest size. A coupling is the size of eQVzz/h, for the isotope's tabulated quadrupole moment Q (Stone, IAEA, INDC(NDS)-0833, 2021). A site's number counts its element's sites in the structure's order."], "caution": "Some of these results are doubtful; see the notes after them.", "values": {"sites": {"Nb": {"Vzz_1e21_V_per_m2": 1.77, "asymmetry": 0.79, "Vzz_axis": "at right angles to c (towards a neighbouring N)", "isotope": "93Nb", "quadrupole_coupling_size_MHz": 13.7, "highest_NQR_line_MHz": 2.16}, "N1": {"Vzz_1e21_V_per_m2": -0.13, "asymmetry": 0.0, "isotope": "14N", "quadrupole_coupling_size_MHz": 0.064, "highest_NQR_line_MHz": 0.048}, "N2": {"Vzz_1e21_V_per_m2": 0.47, "asymmetry": 0.3, "isotope": "14N", "quadrupole_coupling_size_MHz": 0.234, "highest_NQR_line_MHz": 0.193}}}, "structure": {"cell": {"a": 6.884, "c": 4.275}, "sites": [["Nb", "8h", 0.105, 0.2834, 0], ["N", "2a", 0, 0, 0], ["N", "8h", 0.1922, 0.5929, 0]], "relaxed_in": "r²SCAN", "starting_structure": "a measured one from the Crystallography Open Database"}, "ground_state": {"method": "r²SCAN", "program": "dft", "energy_above_hull_meV_per_atom": 26, "magnetic_order": "none"}, "notes_on_the_results": {"notes": ["By Löwdin's projections, Nb's d orbitals hold 3.70 electrons, and dxy + dx²−y² − (dxz + dyz)/2 − dz² is +0.14, with z along the axis of Vzz. These counts move charge from anions to cations, so they compare only between sites with like neighbours, and to about 0.03 electron. A positive imbalance makes Vzz more positive, but uneven p orbitals, which aren't counted, often outweigh it.", "At N1 and N2, a coarser mesh of k-points may change the gradient by up to a quarter, or by 0.04 × 10²¹ V/m² where it is small."]}, "run_times": {"this_property": ["r²SCAN single point with electric field gradients, 2 runs (9 atoms): 7 s (2,048 k-points) and 14 s (4,000 k-points) on 16 vCPUs (AMD EPYC).", "r²SCAN single point (9 atoms, 864 k-points): 15 s on 4 vCPUs (AMD EPYC).", "Together these used 6.6 vCPU-minutes."]}}